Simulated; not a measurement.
{"formula": "ZrTaSb", "space_group": "I4/mmm", "property": "optical response and colour of a metal", "method": {"name": "r²SCAN", "program": "dft", "known_error": "In our tests on 21 metals, its reflectance near 633 nm missed the measured one by 4 percentage points in the median, but by 19 to 28 in copper, TiN and AuAl₂, and in an earlier test by 38 in VN."}, "notes": ["The spectrum is that of independent particles, without local fields or spin–orbit coupling. The free electrons' damping isn't calculated, but taken as 0.1 eV. The transitions between bands are smeared by 0.1 eV, and their lifetimes, which would smooth peaks and dips, are left out.", "A reflectance is a flat surface's at normal incidence, and the colour is that of its mirror reflection in daylight. They and ε are means over polarisations. The film is free-standing and has that mean ε, and the sunlight is AM1.5G. The sphere is far smaller than the wavelength, and a value for a range is a mean over photon energy. The dip is the lowest clear local minimum from 390 to 750 nm, and its place is only rough.", "The lowest plasmon is taken as the first energy at which ε₁ rises through zero with an ε₂ under 2, or under 5 if that zero is sharp. The strongest peak of energy loss can lie far higher. Over 8 eV ε₁ often grazes zero, so the plasmon can be many eV wide, and another zero could have counted. Its energy hasn't been tested against measurement."], "values": {"unscreened_plasma_energy_of_free_electrons_eV": 3.36, "least_unscreened_plasma_energy_over_polarisations_eV": 2.51, "polarisation_of_plasmon_and_onset": "across c", "lowest_plasmon_eV": 18.54, "interband_onset_eV": null, "reflectance_percent": {"450 nm": 49, "550 nm": 53, "633 nm": 55, "650 nm": 54}, "permittivity_at_633_nm": {"ε1": 4.4, "ε2": 25}, "dip_in_reflectance": {"wavelength_nm": 720, "reflectance_percent": 51}, "interband_ε2": {"0.5 eV": 39, "0.75 eV": 29, "1 eV": 34, "1.25 eV": 28, "1.5 eV": 23, "2 eV": 25, "3 eV": 12, "5 eV": 12}, "colour_CIELAB": {"L*": 78, "a*": 1, "b*": 4, "C*": 4}, "sunlight_absorbed_by_an_opaque_piece_percent": 46, "daylight_through_a_10_nm_film_percent": 22, "width_of_hyperbolic_range_eV": 0.0, "absorption_of_a_small_sphere_in_water_um2_per_um3": {"400 to 700 nm": 15, "700 to 1350 nm": 5.1}, "mean_interband_ε2_from_800_to_2500_nm": 30}, "structure": {"cell": {"a": 4.115, "c": 14.929}, "sites": [["Zr", "4e", 0, 0, 0.1646], ["Ta", "4c", 0, 0.5, 0], ["Sb", "4e", 0, 0, 0.3613]], "relaxed_in": "r²SCAN", "starting_structure": "a calculated one, made by putting other elements into a structure from the Materials Project or the Crystallography Open Database and relaxing it with the learned potential PET-OMat"}, "ground_state": {"method": "r²SCAN", "program": "dft", "energy_above_hull_meV_per_atom": 13, "magnetic_order": "none"}, "notes_on_the_results": {"notes": ["The free electrons' plasma energy is 3.36 eV (3.7 across c and 2.5 along c). The plasmon is given for light polarised across c, where the crystal conducts best. That polarisation's ε₁ first rises through zero at 0.74 eV, but with an ε₂ of 30 that is too damped to count as a plasmon. The lowest zero that is sharp, or has little loss, is the plasmon at 18.54 eV.", "Up to 8 eV, the mean ε₂ of the transitions between bands has local peaks of 14 at 4.4 eV and 14 at 5.7 eV. For light polarised across c, the ε₂ of the transitions between bands is already over 1 at 0.3 eV, the lowest energy that is looked at, so no onset is given. A clear window, in which it stays under 1 just above the plasmon, is looked for only where the plasmon lies under 5 eV.", "The absorption of a small sphere of it in water has no strong, clear peak between 0.5 and 5 eV, but rises to 40 μm² per μm³ by 5 eV. The sphere's plasmon needs ε₁ near −3.5 and a small ε₂.", "From 7.14 eV to 7.79 eV, ε₁ is negative for one polarisation and positive for another, and that is the widest of several such stretches. But to count as hyperbolic it has to be larger in size than ε₂ in both, and no such range is 0.05 eV wide. Within that stretch it comes nearest at 7.68 eV, where ε is −4.1 + 6.0i across c and 1.1 + 10i along c."]}, "run_times": {"this_property": ["r²SCAN single point with independent-particle optics (6 atoms, 512 k-points, 99 bands, k·p interpolation between the k-points): 58 s on 4 vCPUs (AMD EPYC)."]}}